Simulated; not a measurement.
{"step": "SiI2N(C(CH3)(NCH3))(CH3)* → Me-amd* + SiI2*", "abbreviations": {"Me-amd": "N,N'-dimethylacetamidinate, C4H9N2"}, "face": "IrSi(011)", "about": "Part of a network of reactions for the thermal atomic layer deposition of IrSi on itself. The slab was cut from the crystal at rev-vdW-DF2's lattice (a = 5.556, b = 3.295, c = 6.265 Å), and is 7.4 Å thick, with its lowest 50% of atoms held and Si outermost. In rev-vdW-DF2 it had the lowest surface energy, by only 1 to 3%, of 38 endings of 9 low-index faces that aren't polar, each in its smallest cell, at chemical potentials midway between those of the film's equilibria with its two neighbouring solids. In rev-vdW-DF2's tests of this slab with Cl, CO and an adatom, a finer k-mesh than the energies' moved an energy of adsorption by up to 0.03 eV (1.6%), and more held layers by 0.07 eV (4.1%), where the percentages are of those energies' mean size.", "method": "Plane-wave PAW DFT in our DFT code. rev-vdW-DF2 made the structures and vibrations, from starts that learned potentials proposed, and r²SCAN+rVV10, optB88-vdW and RPBE are single points on those structures. optB88-vdW is close kin to rev-vdW-DF2, so their agreement shows little, and RPBE has no dispersion, so it binds large fragments too weakly. A star marks what is adsorbed. Each fragment is alone in its cell on a clean face, where a film that grows is crowded and rough. Energies are electronic, with no zero-point energy unless they say so. The slab is Ir48Si48, with its lowest 48 atoms held, in a cell of 1.57 nm² by 25 Å, with a dipole correction. Its k-mesh is 2×2 shifted for structures and 2×2 shifted for energies, which are extrapolated from a Gaussian smearing of 0.2 eV. Each energy had a search for lower electronic states. rev-vdW-DF2's also tested for a magnet, and the other methods have spin only where it found one. Wavenumbers are with the slab held still, so by the reduced mass the stretch of a bond to one of its atoms is too low, by up to about half where that atom is much the lighter. Reactants and products are each at their lowest found, and apart, from runs that aren't among those timed here. Atoms count as bonded within 1.22 times the sum of their covalent radii plus 0.1 Å, and hollows of different stacking aren't told apart.", "search": "The learned potential PET-MAD began 18 scans and 40 guesses with the bonds half made, and refined the lowest, which it also tried at 24 other places. Another learned potential climbed from 32 copies of the lowest tops. DFT tried 3 of the lowest paths, and a lower one may exist. Moves between sites and conformers are taken to be faster than the step. One calculator jumped between all these structures, which is the likely cause of any warning on its trajectory's energy.", "known_errors": ["Against 15 barriers of small molecules on Ru, Rh, Ir and NiAl, derived from measurements (three are those of functionals that match molecular beams, one of them RPBE), the mean absolute error was 0.41 eV (46% of the mean size) in rev-vdW-DF2, 0.50 (55%) in r²SCAN+rVV10, 0.35 (39%) in optB88-vdW and 0.16 (18%) in RPBE. On average rev-vdW-DF2 put the 7 from the gas 0.56 eV (77%) too low, the 5 splittings on the surface 0.29 eV (31%) too low and the 3 recombinations 0.28 eV (22%) too high. In rev-vdW-DF2, 29 differences between them of over 0.2 eV (0.87 on average) were 58% off, and 86% had the right sign. So rev-vdW-DF2 missed our pass mark (0.2 eV and 25%, with differences under 50% off and 85% right in sign). RPBE met it. Trends between faces are barely tested. No measured case had a halogen, a precursor or a large ligand, or was on Mo or a silicide.", "A random 162 steps were searched again on PET-MAD alone, about three times as hard and from another seed. In rev-vdW-DF2 its top was over 0.1 eV lower (about 14% of a typical barrier) in 24, and that much higher in 11. Only 10 of the lower ones were converged saddles that lead to the products, and those were at most 0.5 eV lower.", "As a test of the program alone, VASP made r²SCAN+rVV10 single points on the same structures for 1099 steps of smaller fragments without spin. Its barriers differed from our DFT code's by a mean 0.004 eV (0.6% of their mean size), and by at most 0.03."], "outcome": "The top is a saddle that was converged on DFT's forces, with a negative curvature along its mode. DFT relaxations from its two sides gave the structures before and after it. Those could stop at 0.05 eV/Å, so either may be a shelf and no true minimum.", "top_above_the_reactants_eV": {"rev-vdW-DF2": 0.52, "r²SCAN+rVV10": 0.65, "optB88-vdW": 0.6, "RPBE": 0.73, "range": "0.21 eV, 34% of their mean size (0.13 eV without RPBE)"}, "reaction_energy_eV": {"rev-vdW-DF2": -0.4, "r²SCAN+rVV10": -0.48, "optB88-vdW": -0.34, "RPBE": -0.73, "range": "0.39 eV, 80% of their mean size (0.14 eV without RPBE)", "signs": "agree"}, "rates": {"about": "By transition-state theory, at kT/h over the highest in free energy of the top and the two sides, with no tunnelling, diffusion or count of equivalent paths. Where two fragments meet, a constant is per site, and is to be multiplied by both coverages. The adsorbate's atoms vibrate harmonically on a rigid slab, with imaginary modes and those under 50 cm⁻¹ raised to that, which understates the entropy of what is loosely bound.", "°C": [200, 300, 400], "forward": {"rev-vdW-DF2_zero_point_change_to_the_top_eV": -0.01, "rev-vdW-DF2_prefactor_over_the_top_at_300_°C_per_s": "6.5e+11", "log10_rate_constant_per_s": {"rev-vdW-DF2": [6.5, 7.4, 8.1], "r²SCAN+rVV10": [5.0, 6.2, 7.0], "optB88-vdW": [5.6, 6.7, 7.5], "RPBE": [4.1, 5.5, 6.4], "range": [2.4, 1.9, 1.7], "range_without_RPBE": [1.5, 1.2, 1.1]}}, "backward": {"rev-vdW-DF2_zero_point_change_to_the_top_eV": -0.02, "rev-vdW-DF2_prefactor_over_the_top_at_300_°C_per_s": "9.5e+11", "log10_rate_constant_per_s": {"rev-vdW-DF2": [2.4, 4.0, 5.2], "r²SCAN+rVV10": [0.1, 2.2, 3.7], "optB88-vdW": [2.2, 3.9, 5.1], "RPBE": [-3.4, -0.7, 1.2], "range": [5.8, 4.7, 4.0], "range_without_RPBE": [2.3, 1.8, 1.5]}}}, "in_rev-vdW-DF2": {"apart": {"SiI2N(C(CH3)(NCH3))(CH3)*": "N to 1 Si; Si to 1 Ir; I to 1 Si", "Me-amd*": "N to 1 Si (×2)", "SiI2*": "Si to 2 Ir; I to 1 Si"}, "along_the_path": {"before": {"eV_against_the_top_on_the_structures_mesh": -0.4, "parting_N11–Si16_Å": 1.86, "bonded": "N to 1 Si; Si to 1 Ir"}, "top": {"eV_against_the_top_on_the_structures_mesh": 0.0, "parting_N11–Si16_Å": 2.12, "bonded": "N to 1 Si (×2); Si to 2 Ir; I to 1 Ir"}, "after": {"eV_against_the_top_on_the_structures_mesh": -0.67, "parting_N11–Si16_Å": 3.42, "bonded": "N to 1 Si (×2); Si to 2 Ir; I to 1 Ir"}}, "at_the_top": {"bonds_to_the_slab_Å": {"N5–Si(s)": [1.91], "N11–Si(s)": [2.15], "Si16–Ir(s)": [2.39, 2.42], "I17–Ir(s)": [2.96]}, "own_bonds_Å": {"C1–N5": 1.48, "N5–C6": 1.33, "C6–C7": 1.5, "C6–N11": 1.41, "N11–C12": 1.49, "N11–Si16": 2.12, "Si16–I17": 2.61, "Si16–I18": 2.66}, "bader_charge_e": -0.1, "bader_charges_e": {"C1": 0.29, "N5": -1.34, "C6": 0.93, "C7": 0.02, "N11": -1.3, "C12": 0.28, "Si16": 1.37, "I17": -0.3, "I18": -0.39}, "work_function_eV": {"clean": 4.95, "with_it": 4.03}, "d_band_centre_of_the_bonded_atoms_when_clean_eV": -2.12, "largest_move_of_a_slab_atom_Å": 0.21, "wavenumbers_cm-1": "30i 28 46 60 67 76 84 94 98 107 137 211 234 244 252 277 305 344 352 374 391 457 497 557 585 795 922 995 1004 1080 1083 1091 1113 1140 1246 1348 1369 1401 1406 1412 1435 1438 1448 1464 1494 2930 2940 2953 2990 3009 3019 3029 3043 3093", "structure_Å": "C1 0.00 0.00 2.63; H2 0.59 0.78 2.12; H3 -1.06 0.29 2.57; H4 0.32 -0.06 3.68; N5 0.24 -1.28 1.93; C6 -0.11 -2.41 2.52; C7 -0.93 -2.38 3.77; H8 -1.35 -1.39 3.96; H9 -1.77 -3.09 3.68; H10 -0.34 -2.68 4.65; N11 0.24 -3.67 2.01; C12 -0.19 -4.83 2.84; H13 0.19 -4.77 3.87; H14 0.21 -5.74 2.37; H15 -1.29 -4.90 2.84; Si16 2.22 -3.72 1.23; I17 3.46 -1.67 2.25; I18 3.11 -5.35 3.12; Si(s) 0.72 -0.95 0.11; Si(s) -0.50 -4.14 0.05; Ir(s) 1.45 -3.05 -0.93; Ir(s) 3.47 -4.97 -0.42; Ir(s) 3.12 -0.55 -0.47"}}, "run_times": ["a search for a fragment's poses with the learned potential PET-MAD (114 atoms): 1,028 s on 16 vCPUs (Intel Xeon).", "a search for a step's saddles with the learned potential PET-MAD (114 atoms): 1,208 s on 16 vCPUs (Intel Xeon).", "rev-vdW-DF2 search for a saddle and its ends in our DFT code, with the learned potential PET-MAD choosing the steps, 2 runs (114 atoms): 853 to 5,640 s each on 16 vCPUs (AMD EPYC, Intel Xeon).", "rev-vdW-DF2 relaxation of a slab in our DFT code (96 atoms): 55 s on 16 vCPUs (AMD EPYC).", "rev-vdW-DF2 single point on a slab in our DFT code, with a search for lower electronic states, 3 runs (96 to 114 atoms): 29 to 652 s each on 16 vCPUs (AMD EPYC, Intel Xeon).", "r²SCAN+rVV10 single point on a slab in our DFT code, with a search for lower electronic states, 2 runs (96 to 114 atoms): 116 to 181 s each on 16 vCPUs (AMD EPYC).", "optB88-vdW single point on a slab in our DFT code, with a search for lower electronic states, 2 runs (96 to 114 atoms): 31 to 59 s each on 16 vCPUs (AMD EPYC, Intel Xeon).", "RPBE single point on a slab in our DFT code, with a search for lower electronic states, 2 runs (96 to 114 atoms): 21 to 43 s each on 16 vCPUs (AMD EPYC).", "searches for saddles and their ends with a learned potential, and not DFT (114 atoms): 37 s on one shared H100.", "rev-vdW-DF2 force constants of an adsorbate by finite differences in our DFT code, 3 runs (114 atoms): 833 to 2,974 s each on 16 vCPUs (AMD EPYC, Intel Xeon)."]}